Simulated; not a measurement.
{"material": "amorphous Be₀.₆Zr₀.₄O₁.₄ on InP", "family": "amorphous insulators on silicon, germanium and other cubic channels", "design": {"channel": "InP", "host": "Be", "guest": "Zr", "share": 0.4, "nitrogen": 0}, "what": "one cell of amorphous Be₀.₆Zr₀.₄O₁.₄", "formula": "Be30Zr20O70", "method": "Quenched from the melt with the learned potential PET-MAD, which also gave the vibrations, and relaxed with its cell in r²SCAN (our DFT code). The gap with vibrations is from one snapshot, so its difference from the gap at rest is noisy. A gap is at Γ. It passes over one filled level for every 20 anions, and up to as many empty ones that are spread over fewer than ten atoms. The optical permittivity is from r²SCAN in VASP.", "check_against_measurements": {"summary": "This method failed its check, against internal photoemission from one group on 12 channels and photoemission from seven groups on silicon. Between channels, a change in the insulator's conduction edge over the channel's valence edge was 0.68 eV off (root mean square), where 0.5 was allowed and predicting no change gives 0.70. A change of insulator was 0.69 eV off for electrons, against 0.64, and 0.87 for holes, against 0.92. Without silica, both were about twice as far off as predicting no change. Against internal photoemission, the conduction edges of insulators other than silica lay 0.5 eV too low on silicon, on average, and 0.5 eV too high on germanium. Barriers for holes were 0.7 eV too high on average, and Al₂O₃'s and HfO₂'s on silicon 0.9 to 2.3 eV too high. Nine of the alloy channels weren't compared, SiGe among them. The channel's gap, which the barrier for electrons subtracts, is unchecked, as are the density, the permittivity and the bonds.", "properties": {}}, "caveats": ["By our own rule, a cell is partly crystallised if its cations' strongest Bragg peak is over half a perfect crystal's. Glassy ones have 0.15 to 0.4 of it, and some lie between.", "The hybrid's gaps of these glasses can miss those of real films by about 2 eV either way. Silica's is 9.9 eV against a measured 8.9 (Afanas'ev and Stesmans, 2000)."], "quench_ps": 15.0, "partly_crystallised": false, "density_g_cm3": 4.248, "optical_permittivity_zz": 3.799, "gap_ev": {"r2scan": 4.332, "hse06": 5.443, "dielectric_dependent_pbe0": 6.346, "dielectric_dependent_pbe0_with_vibrations": 6.201}, "cations": {"Be": {"anions_around": 3.6, "median_bond_angstrom": 1.603}, "Zr": {"anions_around": 6.6, "median_bond_angstrom": 2.132}}, "largest_force_left_ev_angstrom": 0.03, "structure_from_learned_potential": {"lattice_angstrom": [[10.797, 0.0, 0.0], [0.0, 10.797, 0.0], [0.0, 0.0, 10.797]], "sites_fractional": [["Zr", 0.4217, 0.0108, 0.9887], ["Be", 0.26, 0.9145, 0.7456], ["Zr", 0.4279, 0.1603, 0.4397], ["Be", 0.7122, 0.0795, 0.9812], ["Zr", 0.0353, 0.5566, 0.4469], ["O", 0.4351, 0.4682, 0.592], ["O", 0.9517, 0.5885, 0.6219], ["O", 0.5551, 0.258, 0.8196], ["O", 0.6716, 0.181, 0.2817], ["Be", 0.1587, 0.7342, 0.3211], ["O", 0.7504, 0.3303, 0.6926], ["Be", 0.5182, 0.4069, 0.3763], ["O", 0.605, 0.343, 0.4717], ["O", 0.3623, 0.395, 0.9115], ["Zr", 0.127, 0.1942, 0.6209], ["Be", 0.193, 0.3809, 0.1781], ["O", 0.4361, 0.8362, 0.0734], ["Be", 0.2129, 0.3628, 0.4247], ["O", 0.4757, 0.543, 0.3446], ["Zr", 0.2361, 0.2537, 0.9336], ["O", 0.716, 0.1056, 0.7028], ["O", 0.6585, 0.6202, 0.5279], ["O", 0.5417, 0.7857, 0.3267], ["O", 0.1924, 0.5612, 0.6401], ["O", 0.6083, 0.6281, 0.1452], ["O", 0.1941, 0.5694, 0.8793], ["Zr", 0.3435, 0.5049, 0.7522], ["O", 0.4781, 0.0396, 0.2688], ["Zr", 0.2852, 0.7249, 0.9363], ["O", 0.0132, 0.9191, 0.8589], ["O", 0.9086, 0.4485, 0.3539], ["O", 0.543, 0.9544, 0.8447], ["Be", 0.4021, 0.7553, 0.6499], ["O", 0.4129, 0.6147, 0.0092], ["O", 0.8564, 0.9814, 0.3663], ["O", 0.13, 0.7303, 0.478], ["O", 0.823, 0.2277, 0.4797], ["O", 0.3856, 0.6848, 0.7712], ["Be", 0.7127, 0.6689, 0.0421], ["Zr", 0.5186, 0.235, 0.1559], ["O", 0.7651, 0.948, 0.9462], ["Zr", 0.3356, 0.8924, 0.2693], ["Zr", 0.63, 0.4607, 0.6319], ["Be", 0.6474, 0.4816, 0.0929], ["Be", 0.8603, 0.9845, 0.2267], ["Zr", 0.9909, 0.645, 0.0819], ["Be", 0.8333, 0.5302, 0.8723], ["Be", 0.3293, 0.0036, 0.5905], ["Zr", 0.0513, 0.5088, 0.7694], ["O", 0.5871, 0.1035, 0.0399], ["O", 0.0552, 0.1062, 0.4639], ["O", 0.9483, 0.954, 0.1199], ["O", 0.0666, 0.3632, 0.5154], ["Be", 0.5443, 0.6511, 0.2711], ["O", 0.954, 0.6206, 0.8889], ["O", 0.4418, 0.1182, 0.6329], ["Be", 0.6579, 0.8627, 0.8738], ["Be", 0.8264, 0.2241, 0.6245], ["O", 0.361, 0.1922, 0.0737], ["O", 0.9485, 0.1615, 0.6922], ["O", 0.0568, 0.6397, 0.2667], ["O", 0.7941, 0.1819, 0.9188], ["Be", 0.8517, 0.4523, 0.2252], ["Be", 0.5141, 0.3757, 0.8975], ["O", 0.7187, 0.3985, 0.1937], ["Be", 0.3899, 0.4776, 0.0487], ["Be", 0.3852, 0.5604, 0.4806], ["O", 0.7319, 0.9408, 0.1781], ["O", 0.8931, 0.7432, 0.4478], ["O", 0.4205, 0.6977, 0.5247], ["O", 0.5431, 0.4949, 0.8078], ["Zr", 0.8657, 0.0115, 0.7821], ["O", 0.9202, 0.3995, 0.8604], ["Zr", 0.5857, 0.9778, 0.6533], ["O", 0.7463, 0.5884, 0.7522], ["Be", 0.3198, 0.5563, 0.282], ["Be", 0.6854, 0.22, 0.4337], ["O", 0.3487, 0.1315, 0.849], ["Zr", 0.6426, 0.9563, 0.3381], ["Zr", 0.9796, 0.2572, 0.3744], ["O", 0.6398, 0.8532, 0.5198], ["O", 0.3027, 0.4698, 0.1644], ["Be", 0.6415, 0.5964, 0.8602], ["O", 0.1693, 0.3329, 0.7647], ["Be", 0.1755, 0.7002, 0.6083], ["Be", 0.8178, 0.8846, 0.0701], ["O", 0.1261, 0.3506, 0.053], ["Be", 0.0488, 0.8562, 0.7375], ["O", 0.1468, 0.3196, 0.2973], ["Be", 0.6981, 0.233, 0.7928], ["O", 0.14, 0.884, 0.311], ["O", 0.5322, 0.3971, 0.0502], ["O", 0.8982, 0.2304, 0.1934], ["O", 0.0724, 0.144, 0.9592], ["Be", 0.5561, 0.7326, 0.4749], ["O", 0.2772, 0.255, 0.5067], ["O", 0.1304, 0.7668, 0.0401], ["Be", 0.4525, 0.1758, 0.7647], ["O", 0.2724, 0.9136, 0.8924], ["O", 0.7327, 0.8603, 0.7373], ["O", 0.9494, 0.8895, 0.6377], ["O", 0.2619, 0.9878, 0.1222], ["Zr", 0.8001, 0.7214, 0.6072], ["O", 0.9293, 0.4704, 0.1074], ["O", 0.3353, 0.9962, 0.4443], ["Be", 0.7629, 0.2654, 0.221], ["O", 0.2969, 0.7083, 0.2735], ["O", 0.2533, 0.5069, 0.4107], ["Be", 0.515, 0.7125, 0.0448], ["O", 0.2049, 0.0305, 0.6652], ["O", 0.6234, 0.7316, 0.9355], ["O", 0.7255, 0.5333, 0.9745], ["Zr", 0.9482, 0.292, 0.0089], ["O", 0.8332, 0.7387, 0.0836], ["Zr", 0.1048, 0.9608, 0.0235], ["Zr", 0.0067, 0.9028, 0.4461], ["O", 0.3923, 0.8951, 0.6625], ["O", 0.1717, 0.7934, 0.7166], ["O", 0.4414, 0.3013, 0.3132], ["O", 0.6089, 0.0877, 0.4789]]}, "structure_after_r2scan": {"lattice_angstrom": [[10.912, 0.068, 0.005], [0.068, 10.631, 0.056], [0.005, 0.056, 10.834]], "sites_fractional": [["Zr", 0.4229, 0.0093, 0.9882], ["Be", 0.2603, 0.9147, 0.7464], ["Zr", 0.4282, 0.1639, 0.4422], ["Be", 0.7112, 0.0796, 0.981], ["Zr", 0.0204, 0.5662, 0.4448], ["O", 0.4352, 0.4641, 0.5906], ["O", 0.951, 0.5898, 0.6267], ["O", 0.5557, 0.2597, 0.8172], ["O", 0.6725, 0.1771, 0.2837], ["Be", 0.1602, 0.7361, 0.3204], ["O", 0.752, 0.3305, 0.6924], ["Be", 0.5206, 0.4071, 0.3758], ["O", 0.6052, 0.3414, 0.4722], ["O", 0.3633, 0.3957, 0.9114], ["Zr", 0.1262, 0.1981, 0.621], ["Be", 0.1917, 0.3839, 0.1782], ["O", 0.4446, 0.8413, 0.0809], ["Be", 0.2113, 0.3675, 0.4236], ["O", 0.4787, 0.544, 0.3433], ["Zr", 0.2372, 0.2552, 0.9367], ["O", 0.7139, 0.1039, 0.7066], ["O", 0.6605, 0.6164, 0.528], ["O", 0.5474, 0.785, 0.3279], ["O", 0.1911, 0.5599, 0.6407], ["O", 0.6076, 0.6265, 0.1434], ["O", 0.193, 0.5663, 0.8784], ["Zr", 0.3403, 0.4985, 0.7469], ["O", 0.478, 0.0433, 0.2699], ["Zr", 0.2816, 0.7202, 0.9318], ["O", 0.0141, 0.9222, 0.8577], ["O", 0.9028, 0.4521, 0.3512], ["O", 0.5435, 0.9549, 0.8444], ["Be", 0.4017, 0.7541, 0.6484], ["O", 0.4116, 0.618, 0.0107], ["O", 0.8577, 0.9771, 0.3657], ["O", 0.129, 0.7328, 0.4778], ["O", 0.8234, 0.2272, 0.4791], ["O", 0.3807, 0.6803, 0.7678], ["Be", 0.7112, 0.667, 0.0409], ["Zr", 0.5177, 0.2311, 0.1576], ["O", 0.7642, 0.9465, 0.9448], ["Zr", 0.3355, 0.8965, 0.2693], ["Zr", 0.628, 0.4587, 0.6334], ["Be", 0.6459, 0.4787, 0.0912], ["Be", 0.8611, 0.9824, 0.2262], ["Zr", 0.9886, 0.6464, 0.0832], ["Be", 0.8342, 0.5294, 0.8733], ["Be", 0.3311, 0.0062, 0.5921], ["Zr", 0.051, 0.5095, 0.771], ["O", 0.5864, 0.103, 0.0384], ["O", 0.0549, 0.1049, 0.4638], ["O", 0.9474, 0.9502, 0.1187], ["O", 0.0618, 0.3657, 0.515], ["Be", 0.5473, 0.6513, 0.27], ["O", 0.9531, 0.6213, 0.8908], ["O", 0.4428, 0.1216, 0.634], ["Be", 0.6584, 0.8624, 0.8737], ["Be", 0.8315, 0.2289, 0.6227], ["O", 0.3617, 0.1924, 0.0751], ["O", 0.9482, 0.162, 0.6902], ["O", 0.0582, 0.6438, 0.2657], ["O", 0.7928, 0.1839, 0.9213], ["Be", 0.8478, 0.4515, 0.2225], ["Be", 0.5138, 0.3774, 0.8974], ["O", 0.7186, 0.395, 0.1913], ["Be", 0.3911, 0.4778, 0.0492], ["Be", 0.3871, 0.5598, 0.4785], ["O", 0.7332, 0.9437, 0.1778], ["O", 0.895, 0.7334, 0.4479], ["O", 0.4251, 0.6977, 0.5245], ["O", 0.5425, 0.4974, 0.8073], ["Zr", 0.8637, 0.0089, 0.7797], ["O", 0.9225, 0.3976, 0.8614], ["Zr", 0.5856, 0.9767, 0.6539], ["O", 0.7465, 0.588, 0.7533], ["Be", 0.321, 0.5562, 0.2817], ["Be", 0.6862, 0.2177, 0.4355], ["O", 0.3498, 0.1337, 0.8495], ["Zr", 0.6438, 0.9578, 0.3375], ["Zr", 0.9796, 0.2588, 0.374], ["O", 0.6417, 0.8513, 0.5211], ["O", 0.3031, 0.4698, 0.1639], ["Be", 0.6414, 0.595, 0.8596], ["O", 0.1716, 0.3323, 0.764], ["Be", 0.1733, 0.6998, 0.6076], ["Be", 0.8156, 0.8843, 0.0701], ["O", 0.1257, 0.3525, 0.0547], ["Be", 0.0489, 0.8586, 0.7366], ["O", 0.1437, 0.3243, 0.2981], ["Be", 0.6984, 0.2324, 0.7923], ["O", 0.1401, 0.8888, 0.3107], ["O", 0.5312, 0.3965, 0.0495], ["O", 0.898, 0.2273, 0.1963], ["O", 0.075, 0.1452, 0.9615], ["Be", 0.559, 0.7315, 0.4744], ["O", 0.2732, 0.2553, 0.505], ["O", 0.1296, 0.7633, 0.0378], ["Be", 0.453, 0.1772, 0.7659], ["O", 0.273, 0.9118, 0.8926], ["O", 0.7326, 0.8582, 0.7377], ["O", 0.949, 0.8886, 0.6372], ["O", 0.2606, 0.9874, 0.1202], ["Zr", 0.7984, 0.7191, 0.609], ["O", 0.928, 0.4701, 0.1075], ["O", 0.3378, 0.9977, 0.4468], ["Be", 0.7628, 0.2604, 0.2215], ["O", 0.2974, 0.711, 0.2733], ["O", 0.26, 0.5076, 0.4103], ["Be", 0.5149, 0.7139, 0.0449], ["O", 0.2074, 0.0333, 0.666], ["O", 0.622, 0.7309, 0.9346], ["O", 0.7251, 0.5298, 0.9733], ["Zr", 0.9489, 0.2901, 0.011], ["O", 0.8287, 0.7362, 0.084], ["Zr", 0.1042, 0.9589, 0.0243], ["Zr", 0.0096, 0.9057, 0.4456], ["O", 0.393, 0.8951, 0.6649], ["O", 0.1708, 0.7942, 0.7157], ["O", 0.4433, 0.3031, 0.3133], ["O", 0.6097, 0.0869, 0.4806]]}, "run_times": ["r²SCAN and HSE06 on the channel's crystal in our DFT code (8 atoms): 28 s on 16 vCPUs (AMD EPYC).", "melt, quench and vibrations of the glass with PET-MAD, 6 runs (120 atoms): 2,564 to 3,360 s each on 4 vCPUs (AMD EPYC).", "r²SCAN relaxation of the glass in our DFT code, 6 runs (120 atoms): 174 to 343 s each on 16 vCPUs (AMD EPYC, Intel Xeon).", "levels of the glass in our DFT code, once with HSE06 and twice with dielectric-dependent PBE0, 6 runs (120 atoms): 174 to 747 s each on 16 vCPUs (AMD EPYC, Intel Xeon).", "melt and quench of the insulator on the channel with PET-MAD, 10 runs (268 atoms): 1,334 to 3,686 s each on 16 vCPUs (AMD EPYC).", "r²SCAN relaxation of the stack in our DFT code, 10 runs (268 atoms): 171 to 715 s each on 16 vCPUs (AMD EPYC, Intel Xeon)."]}